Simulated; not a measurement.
{"formula": "Cu2CdB2O6", "space_group": "P2_1/c", "property": "band gap and magnetic moments under pressure", "method": {"name": "r²SCAN, from cells of slightly less and more volume with the shape and atoms relaxed, at 0 K", "program": "dft", "known_error": "In our tests of r²SCAN on nine mostly stiff crystals without moments, the gap's dE/d ln V was on average 1.0 eV from the measured one and its dE/dP 7 meV per GPa, though a soft crystal's error per GPa can be many times that, and those tests say nothing of a magnet's slopes."}, "notes": ["The remaining notes are on the crystal's structure and ground state.", "r²SCAN can choose the wrong magnetic order, or give one to a crystal that really has none."], "caution": "Some of these results are doubtful; see the notes after them.", "structure": {"cell": {"a": 3.45, "b": 15.113, "c": 9.337, "beta": 93.67}, "sites": [["Cu", "4e", 0.1825, 0.2464, 0.1318], ["Cu", "4e", 0.1853, 0.0404, 0.6338], ["Cd", "4e", 0.2933, 0.6313, 0.6149], ["B", "4e", 0.2896, 0.6528, 0.0815], ["B", "4e", 0.3923, 0.0889, 0.1853], ["O", "4e", 0.1563, 0.5731, 0.0333], ["O", "4e", 0.1837, 0.1495, 0.734], ["O", "4e", 0.2153, 0.124, 0.0625], ["O", "4e", 0.2413, 0.7301, 0.0092], ["O", "4e", 0.4569, 0.0035, 0.2136], ["O", "4e", 0.4952, 0.6579, 0.2172]], "relaxed_in": "r²SCAN", "starting_structure": "a measured one from the Crystallography Open Database"}, "values": {"gap_slope_with_pressure_meV_per_GPa": -4.7, "gap_slope_with_log_volume_eV": 0.32, "least_direct_gap_slope_with_log_volume_eV": 0.46, "log_moment_slope_with_log_volume": 0.08, "hydrostatic_bulk_modulus_GPa": 68.7}, "ground_state": {"method": "r²SCAN", "program": "dft", "energy_above_hull_meV_per_atom": 31, "band_gap_eV": 1.43, "magnetic_order": "antiferromagnetic"}, "notes_on_the_results": {"notes": ["With 2% less and more volume (steps of 0.02 in ln V), and the shape and atoms relaxed, in the same magnetic order, the pressure changes by +1.50 and −1.25 GPa, which is a bulk modulus of 68.7 GPa. Each 1% of volume changes a by 0.61%, b by 0.07% and c by 0.38%, and the angles too.", "The r²SCAN gap changes by −4 meV when squeezed and by +9 meV when stretched, so dE/d ln V is 0.32 eV and dE/dP is −4.7 meV per GPa. The two sides differ, so that slope is rough.", "The least direct gap changes by −8 meV when squeezed and by +11 meV when stretched, so its dE/d ln V is 0.46 eV and its dE/dP is −6.8 meV per GPa.", "The integral of the spin density's size, which is 0.19 μB per atom, changes by −0.15% when squeezed and by +0.17% when stretched, so d ln m/d ln V is 0.08.", "A slope of under 1 eV in the volume is within the method's error, so even its sign is unsure.", "The remaining notes are on the crystal's structure and ground state.", "Without a U, the gap in r²SCAN of a compound with moments on an open d shell can be several times too narrow."]}, "run_times": {"this_property": ["r²SCAN relaxation in a fixed cell, 9 runs (44 atoms, 88 k-points, spin-polarised): from 2.3 min (2 steps) to 9.7 min (6 steps) on 16 vCPUs (Intel Xeon), summing to 51 min.", "r²SCAN single point with band energies, 3 runs (44 atoms, 88 k-points, bands at 37 k-points, spin-polarised): 2.6 to 4.0 min each on 16 vCPUs (Intel Xeon), summing to 9.5 min.", "Together these used 16 vCPU-hours."]}}